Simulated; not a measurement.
{"formula": "C18H20CuN6O10", "space_group": "P-1", "property": "magnetic ground state among collinear orders", "method": {"name": "r²SCAN+rVV10", "program": "dft", "known_error": "On insulators without a U in our tests, it told rightly whether a magnet has a net moment or is an antiferromagnet in 124 of 135, missed measured ordered moments by 0.4 μB on average, and gave an order to 9 of 22 that really have none. Its competing phases and elements may have used any of our builds. Put on one zero, their energies agreed within 0.13 meV per atom in nine of ten, but about one magnetic run in fifty ended in another state."}, "notes": ["The moments are spins alone, and a site's is that within a sphere whose radius is about 0.4 of its atom's shortest bond.", "A label such as O1 counts that element's sites, in the structure's order.", "r²SCAN binds monovalent Cu in oxides too weakly against divalent Cu and the metal, by about 0.1 eV for each Cu atom in our test against measurement. So it makes Cu₂O unstable against CuO and Cu, though the real one is stable.", "Without a U, the gap in r²SCAN+rVV10 of a compound with moments on an open d shell can be several times too narrow."], "caution": "Some of these results are doubtful; see the notes after them.", "values": {"magnetic_order": "ferromagnetic", "kind_of_order_is_decided_in_this_method": false, "net_moment_μB_per_formula_unit": 1.0, "magnetisation_T": 0.022, "site_moments_μB": {"Cu": 0.66, "O1": 0.06, "N2": 0.05}, "list_of_orders": [{"order": "spins opposed in all of the Cu–Cu pairs at 6.08 Å, all at 7.59 Å and all at 12.30 Å", "energy_meV_per_magnetic_atom": -0.1}, {"order": "spins opposed in all of the Cu–Cu pairs at 6.08 Å, all at 7.59 Å and none at 12.30 Å", "energy_meV_per_magnetic_atom": 0.0}, {"order": "spins opposed in all of the Cu–Cu pairs at 6.08 Å, none at 7.59 Å and none at 12.30 Å", "energy_meV_per_magnetic_atom": 0.0}, {"order": "spins opposed in none of the Cu–Cu pairs at 6.08 Å, all at 7.59 Å and all at 12.30 Å", "energy_meV_per_magnetic_atom": 0.0}, {"order": "parallel spins", "energy_meV_per_magnetic_atom": 0}]}, "structure": {"cell": {"a": 6.081, "b": 7.591, "c": 12.299, "alpha": 76.86, "beta": 88.1, "gamma": 70.33}, "sites": [["Cu", "1a", 0, 0, 0], ["C", "2i", 0.1168, 0.4762, 0.3758], ["C", "2i", 0.1523, 0.6884, 0.6436], ["C", "2i", 0.17, 0.1679, 0.5008], ["C", "2i", 0.2653, 0.2153, 0.9055], ["C", "2i", 0.3263, 0.8736, 0.2456], ["C", "2i", 0.37, 0.7146, 0.9033], ["C", "2i", 0.3749, 0.0235, 0.8763], ["C", "2i", 0.4367, 0.0206, 0.1918], ["C", "2i", 0.4361, 0.3277, 0.1625], ["O", "2i", 0.0926, 0.2271, 0.969], ["O", "2i", 0.1514, 0.8664, 0.2033], ["O", "2i", 0.2921, 0.4925, 0.4171], ["O", "2i", 0.3498, 0.3425, 0.8691], ["O", "2i", 0.4279, 0.7683, 0.3414], ["N", "2i", 0.044, 0.3285, 0.4115], ["N", "2i", 0.2805, 0.8897, 0.922], ["N", "2i", 0.3411, 0.1965, 0.2107], ["H", "2i", 0.0105, 0.5869, 0.3059], ["H", "2i", 0.091, 0.8134, 0.6809], ["H", "2i", 0.0468, 0.1366, 0.5625], ["H", "2i", 0.2296, 0.5603, 0.7096], ["H", "2i", 0.2839, 0.7045, 0.5832], ["H", "2i", 0.2531, 0.041, 0.4668], ["H", "2i", 0.2866, 0.6102, 0.9383], ["H", "2i", 0.3021, 0.2033, 0.54], ["H", "2i", 0.3592, 0.6564, 0.3718], ["H", "2i", 0.359, 0.4718, 0.1761]], "relaxed_in": "r²SCAN+rVV10", "starting_structure": "a measured one from the Crystallography Open Database"}, "ground_state": {"method": "r²SCAN+rVV10", "program": "dft", "energy_above_hull_meV_per_atom": 226}, "notes_on_the_results": {"notes": ["By their coarse meshes of k-points, the list's energies can be several meV off.", "The lowest orders that were compared lie within 1 meV per magnetic atom of each other, so in this method the crystal would order only below about 10 K, if at all, unless other pairs of spins couple more strongly.", "Its volume ends 7% smaller than in the measured structure from which it began. The calculation leaves out thermal and zero-point expansion.", "The magnetic order is undecided, since the lowest states are too close to rank with confidence. One of them has opposed spins and no net moment, and the values are for another.", "No state is clearly lower than this one, of those found from nine collinear starts. The list's distances and energies, per Cu, are from rougher runs with fewer k-points, on the structure relaxed from parallel spins. With the full k-points, and relaxed only where that promised a gain, the best other state lies 0.1 meV per Cu lower. That is so slight that parallel spins are shown by convention. The gap depends on the order: in r²SCAN+rVV10 and on the same k-points, another state, with opposed spins and no net moment, has a gap that is 0.05 eV wider. The list leaves out further states, from 0.0 up."]}}